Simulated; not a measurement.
{"material": "amorphous Ge₁₅Se₄₅Te₄₀", "nominal_atomic_percent": {"Ge": 15.0, "Se": 45.0, "Te": 40.0}, "how_its_cells_were_made": "A learned potential (a NEP) cooled 6 melts of about 100 atoms (starting temperature 1200 K) at 0.7 K/ps, under 0.3 GPa, and another, PET-MAD, annealed them. VASP, in r²SCAN+rVV10 without spin, then relaxed each glass's atoms and volume at 0 K. The melts were cooled under a load, which was chosen to bring six trial glasses near their measured densities. So fast a quench leaves more disorder than a real glass has, and the composition may really crystallise or unmix.", "cell": "Number 6 of 6. One cell's values scatter about the glass's.", "atoms_in_the_cell": {"Ge": 15, "Se": 45, "Te": 40}, "structure": {"method": "A learned potential's quench, last relaxed in r²SCAN+rVV10 by our DFT code.", "cubic_cell_side_angstrom": 14.828, "positions_angstrom": {"Ge": [[6.74, 3.9, 12.44], [6.09, 6.34, 2.99], [13.39, 0.03, 8.46], [12.13, 5.28, 6.46], [7.88, 9.43, 3.33], [5.66, 9.72, 6.14], [10.6, 12.42, 7.49], [1.9, 0.98, 7.2], [4.18, 6.59, 12.83], [6.59, 3.72, 8.71], [1.62, 7.95, 10.38], [14.47, 2.98, 10.83], [9.47, 6.33, 4.19], [6.7, 3.2, 1.34], [3.01, 6.27, 0.91]], "Se": [[10.54, 7.01, 6.19], [5.73, 8.67, 2.75], [3.92, 7.3, 10.58], [1.14, 7.96, 8.0], [1.49, 2.42, 5.32], [0.3, 1.32, 12.38], [0.46, 13.91, 7.43], [8.25, 12.82, 7.46], [11.0, 10.79, 5.78], [7.18, 8.83, 14.35], [14.01, 5.47, 4.97], [7.3, 5.65, 4.92], [5.21, 11.69, 4.9], [12.84, 5.73, 8.71], [5.94, 2.37, 14.07], [8.01, 9.42, 5.69], [10.13, 9.33, 9.13], [5.94, 10.02, 8.51], [3.93, 8.11, 6.06], [7.17, 5.5, 1.07], [11.55, 14.56, 6.97], [1.43, 4.51, 10.43], [3.79, 14.59, 6.35], [3.86, 5.56, 3.04], [10.84, 4.69, 3.14], [3.06, 4.77, 13.88], [5.39, 3.06, 10.68], [0.85, 6.65, 1.81], [7.25, 0.37, 10.96], [12.86, 13.84, 10.55], [8.15, 1.99, 8.12], [7.75, 5.75, 9.15], [9.57, 7.97, 2.49], [12.71, 4.13, 12.04], [3.78, 8.2, 14.57], [8.41, 11.44, 2.3], [11.39, 11.39, 9.53], [1.33, 10.57, 1.74], [2.56, 2.03, 9.21], [6.53, 6.25, 12.61], [11.09, 3.14, 6.71], [8.89, 2.22, 1.56], [0.41, 6.35, 11.61], [13.6, 2.4, 8.65], [9.07, 3.59, 12.41]], "Te": [[3.74, 11.25, 8.88], [9.86, 4.91, 10.28], [8.8, 13.23, 11.01], [6.36, 11.58, 11.79], [10.04, 2.61, 4.39], [8.37, 9.11, 10.94], [12.53, 8.59, 1.4], [9.65, 8.77, 13.42], [5.29, 13.98, 12.63], [2.46, 9.0, 4.06], [3.48, 12.33, 14.36], [12.54, 6.55, 14.38], [6.94, 1.83, 5.82], [4.88, 3.89, 6.82], [10.83, 0.5, 11.04], [8.91, 14.13, 14.07], [1.48, 2.4, 1.15], [5.17, 2.13, 3.14], [12.68, 14.44, 0.89], [1.69, 14.79, 2.58], [1.15, 4.75, 6.38], [7.05, 11.33, 14.75], [12.29, 8.06, 11.97], [13.75, 3.29, 1.3], [11.09, 12.5, 14.58], [0.33, 8.77, 0.37], [2.65, 11.64, 4.86], [12.15, 14.39, 3.61], [1.43, 10.34, 11.43], [13.47, 8.18, 8.41], [13.66, 10.4, 12.57], [8.35, 14.1, 5.25], [13.92, 12.18, 3.46], [7.94, 14.7, 1.85], [13.54, 10.89, 5.85], [2.07, 0.01, 11.01], [4.66, 13.82, 8.64], [1.05, 13.18, 13.37], [12.34, 2.32, 13.92], [4.2, 14.51, 1.54]]}}, "density": {"method": "The volume that VASP's r²SCAN+rVV10 gave after the learned potential's quench.", "known_error": "It was about 4% under the measured density in 32 chalcogenide glasses and films.", "g_per_cm3": 4.96}, "thermal_conductivity": {"method": "Calculated by the harmonic theory of Allen and Feldman, in r²SCAN+rVV10 without spin, by our plane-wave PAW DFT code. That relaxed the cell's atoms again at its volume, to 0.003 eV/Å, and found its force constants by perturbation theory, at 300 eV and Γ. They were interpolated to 4×4×4 wavevectors. The long-ranged forces of the Born charges are left out in this cell, where the filled and empty levels at that k-point, which may be a defect's, lie within 0.5 eV, and the levels there are smeared by 0.05 eV. A mode's diffusivity sums its couplings to the others by the heat flux, and we gave that sum's delta function a Gaussian's standard deviation of 0.31 meV, which is four spacings of the lower half of the modes. The modes have Bose–Einstein statistics, and the structure is frozen at every temperature. Anharmonicity, the long free paths of sound waves, any electrons' heat and a film's interfaces are left out.", "known_error": "It usually reads low, and it failed its check on changes. For about 35 chalcogenide glasses and films at room temperature, it gave a median of about 0.75 of the measured value, and 0.6 to 1.15 for eight in ten. Most bulk selenides read about 0.7, as did Ge₂Sb₂Te₅, the best-measured film, while one laboratory's films and two Te-rich glasses mostly read high. It followed the changes among bulk Ge–Ga–Se glasses, but among like tellurides it did worse than assuming none. Other temperatures are unchecked, and many such glasses soften or crystallise below 600 K.", "at_300_k_w_per_m_k": 0.134, "along_x_y_and_z_at_300_k_w_per_m_k": [0.143, 0.118, 0.141], "by_temperature_w_per_m_k": {"100 K": 0.126, "150 K": 0.131, "200 K": 0.133, "250 K": 0.134, "300 K": 0.134, "400 K": 0.135, "500 K": 0.135, "600 K": 0.135}}, "run_times": ["r²SCAN+rVV10 relaxation, perturbation theory and Allen–Feldman sums in our DFT code (100 atoms): 2,851 s on 16 vCPUs (AMD EPYC)."]}